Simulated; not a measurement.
{"formula": "Sr2Ni3IrSb4", "space_group": "P-4m2", "property": "Mössbauer parameters", "of": {"nucleus": "193Ir"}, "method": {"name": "r²SCAN", "program": "our DFT code", "known_error": "In our tests its isomer shifts missed 7 measured ones by 0.12 mm/s on average, of a range of 2.5, but none was in an alloy."}, "notes": ["The parameters are for atoms at rest. They are calculated with harder PAW data than usual. Velocities are for the γ ray of 73 keV. The splitting has the sign of eQVzz, for the ground level's tabulated quadrupole moment Q of +751 mb (Stone, IAEA, INDC(NDS)-0833, 2021).", "The hyperfine field rests on the calculated magnetic order, leaves out its orbital and dipolar parts, which can be as large, and isn't given as a value. It has hardly been tested at this nucleus, and may be several times off.", "The isomer shift is against Ir metal, from the density at the nucleus by a straight line that is fitted to the measured shifts of 7 sites. So few sites make the known error itself unsure, and five of them are complex ions, which we calculated in salts of our own choice. We have compared this nucleus's splitting with measurement in only one oxide, where they agreed.", "Spin–orbit coupling is left out, which can move the gradients at and beside Ir and Sb. In our tests it moved some heavy elements' by next to nothing, and Bi's in Bi₂Se₃ by over half.", "In our repeats, our DFT code's and VASP's largest splittings of this nucleus differed by over a quarter in 8 of 34 crystals."], "caution": "Some of these results are doubtful; see the notes after them.", "values": {"sites": {"Ir": {"isomer_shift_mm_per_s": -0.65, "contact_hyperfine_field_T": null}}}, "structure": {"cell": {"a": 4.522, "c": 10.275}, "sites": [["Sr", "2g", 0, 0.5, 0.2458], ["Ni", "1a", 0, 0, 0], ["Ni", "2g", 0, 0.5, 0.6201], ["Ir", "1b", 0.5, 0.5, 0], ["Sb", "1c", 0.5, 0.5, 0.5], ["Sb", "1d", 0, 0, 0.5], ["Sb", "2g", 0, 0.5, 0.8691]], "relaxed_in": "r²SCAN", "starting_structure": "a calculated one from the Alexandria database"}, "ground_state": {"method": "r²SCAN", "program": "our DFT code", "energy_above_hull_meV_per_atom": 47, "magnetic_order": "ferromagnetic", "kind_of_order_is_decided_in_this_method": false}, "notes_on_the_results": {"notes": ["The run for the nuclei lost most of the crystal's weak moments, so its values aren't those of the magnetic state.", "At Ir the calculation gives a contact hyperfine field of zero.", "By Löwdin's projections, Ir's d orbitals hold 8.27 electrons, and dxy + dx²−y² − (dxz + dyz)/2 − dz² is −0.11, with z along the axis of Vzz. These counts move charge from anions to cations, so they compare only between sites with like neighbours, and to about 0.03 electron. A positive imbalance makes Vzz more positive, but uneven p orbitals, which aren't counted, often outweigh it.", "The remaining notes are on the crystal's structure and ground state.", "The magnetic order is undecided, since the lowest states are too close to rank with confidence. DFT often gives a metal weak moments that the real one lacks, so this one's may not be real."]}, "run_times": {"this_property": ["Our DFT code, r²SCAN single point with electric field gradients, 2 runs (10 atoms, spin-polarised, 800 eV cutoff): 5.6 min (968 k-points) and 15 min (1,960 k-points) on 16 vCPUs (AMD EPYC).", "Our DFT code, r²SCAN single point (10 atoms, 432 k-points, spin-polarised): 92 s on 16 vCPUs (AMD EPYC).", "Together these used 5.9 vCPU-hours."]}}